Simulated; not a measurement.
{"formula": "CsGaUS4", "space_group": "P2_1/m", "property": "refractive index and optical absorption", "method": {"name": "r²SCAN+rVV10 by independent particles, moved to HSE06's gap, without excitons, local fields, phonons or spin–orbit coupling", "program": "dft", "known_error": "In our test on PbTe, whose gap spin–orbit coupling nearly closes, this method falsely made it a solar cell of 28% efficiency."}, "notes": ["Spin–orbit coupling, which is left out, splits a partly filled f shell, and may change the gap and this spectrum markedly.", "The onsets share the error of HSE06's gap. We have no test on such magnets, and in our tests on four magnetic dioxides of actinides HSE06 missed the measured gap by 0.3 eV on average.", "The remaining notes are on the crystal's structure and ground state.", "A partly filled 5f shell has several states in r²SCAN, and a calculation can end in one that is up to 0.1 eV per atom above the lowest, with another gap and another ranking of the magnetic orders.", "The ground state's moments on uranium are the spins alone, without the orbital moments that spin–orbit coupling brings. The real moments on uranium, and their order, may be quite different, or they may vanish.", "r²SCAN puts the filled 5f levels of uranium too high and the empty ones too low, so the real gap may be much wider than r²SCAN's.", "With spin–orbit coupling a gap in r²SCAN+rVV10 is usually too narrow, so it needn't be nearer the real one than the gap without.", "r²SCAN+rVV10 can choose the wrong magnetic order, or give one to a crystal that really has none."], "caution": "Some of these results are doubtful; see the notes after them.", "structure": {"cell": {"a": 6.418, "b": 6.619, "c": 9.402, "beta": 109.61}, "sites": [["Cs", "2e", 0.2513, 0.25, 0.4453], ["Ga", "2e", 0.7188, 0.25, 0.8348], ["U", "2e", 0.2655, 0.25, 0.9491], ["S", "2e", 0.9226, 0.25, 0.6835], ["S", "2e", 0.9484, 0.25, 0.0772], ["S", "4f", 0.4784, 0.5102, 0.8055]], "relaxed_in": "r²SCAN+rVV10", "starting_structure": "a calculated one from the Alexandria database"}, "values": {"refractive_index_at_long_wavelengths": 2.26, "electronic_permittivity": 5.11, "refractive_index_at_589_nm": 2.41, "refractive_index_at_589_nm_by_polarisation": {"perpendicular to the ab plane": 2.28, "along a": 2.44, "along b": 2.5}, "birefringence_at_long_wavelengths": 0.121, "birefringence_at_589_nm": 0.216, "abbe_number": null, "onset_of_direct_absorption_at_1_per_μm_eV": 2.34, "onset_above_band_gap_eV": 0.01, "onset_of_direct_absorption_at_10_per_μm_eV": 3.45, "direct_absorption_at_589_nm_per_μm": 0, "efficiency_of_an_ideal_solar_cell_0.5_μm_thick_by_direct_absorption_percent": 14.0}, "ground_state": {"method": "r²SCAN+rVV10", "program": "dft", "energy_above_hull_meV_per_atom": 41, "magnetic_order": "antiferromagnetic"}, "notes_on_the_results": {"notes": ["Spin–orbit coupling takes much of r²SCAN+rVV10's gap, so this spectrum, which lacks it, may be far from the real one.", "Every transition is moved up by 1.48 eV, which makes the least direct gap 2.33 eV, as in HSE06. That is also its band gap.", "The transition across r²SCAN+rVV10's least direct gap is forbidden or nearly so: its Kane energy 2|p|²/m is under 0.01 eV. The first transition at that point whose mean Kane energy is 1 eV or more lies 1.50 eV higher.", "Some polarisation reaches 1 per μm at 2.33 eV, and at 2.42 eV all of them do, a spread of 0.09 eV. The first polarisation lies at 5° from c and the last perpendicular to the bc plane, 87° apart.", "Up to 9 eV, the mean ε₂, smoothed by 0.1 eV, has peaks of 0.85 at 2.5 eV, 3.5 at 4.9 eV and 5.5 at 6.9 eV.", "The mean index doesn't rise from 656 nm to 486, where it is 2.37 and 2.35, so it has no Abbe number.", "Sunlight (AM1.5G) offers 8.5 mA/cm² above the band gap of 2.33 eV, of which a film 500 nm thick on a mirror, with no reflection at its front, absorbs 7.5. With only the radiative loss of a perfect absorber with that gap, a film's efficiency would be 14.0%. That is as uncertain as the absorption near the edge.", "The shift exceeds the gap that it corrects, so the strength of the absorption near the edge is uncertain. Where that absorption is strong, the index is uncertain too, even at long wavelengths. In a magnet one shift for all transitions is crude, and those within an ion's own shell, which colour many such crystals, are missing. With uranium, spin–orbit coupling could lower the edge by anything from almost nothing to about 1.2 eV, and no value from this spectrum is corrected for that. If p, d or f levels of uranium form a band edge, spin–orbit coupling mixes them, which can brighten a weak or forbidden transition, though not one that parity forbids, and can shrink the spread between polarisations. r²SCAN+rVV10 misplaces the f levels of uranium, so the transitions from or to them are unreliable."]}, "run_times": {"this_property": ["HSE06 single point with band energies, 2 runs (28 atoms, 12 k-points, bands at 8 k-points, spin-polarised): 20 to 22 min each on 32 vCPUs (Intel Xeon).", "PBEsol+U single point, 2 runs (28 atoms, 9 k-points, spin-polarised): 76 s to 1.9 min each on 4 vCPUs (Intel Xeon).", "PBEsol+U search for the lowest filling of the orbitals (28 atoms, 9 k-points, spin-polarised, light settings): 9.7 min on 4 vCPUs (Intel Xeon).", "r²SCAN+rVV10 single point with independent-particle optics, 2 runs (28 atoms, 60 k-points, spin-polarised): 2.6 min (1 k-point for the optics, 91 empty bands) and 31 min (183 empty bands, k·p interpolation between the k-points) on 16 vCPUs.", "Together these used 32 vCPU-hours."]}}